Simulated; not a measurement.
{"material": "amorphous SiO₂/largely crystalline HfO₂ with an oxide layer of 50% Sn and 50% Ti, at 10.9×10¹⁴ cations/cm²", "family": "thinner and thicker dipole layers between amorphous silica and largely crystalline hafnia", "design": {"dopant": "Ti", "codopant": "Sn", "share": 50, "cations": 12}, "added_cations_1e14_per_cm2": {"Sn": 5.44, "Ti": 5.44}, "method": "Learned potentials made this structure. NEP89 quenched the two films, and PET-MAD relaxed them, and then, with every mass set to 25 u, melted the middle of the stack at 5000 K, held it at 3200 K for 4.5 ps, cooled it to 1400 K in 9 ps and then to 100 K, and relaxed it. r²SCAN at 500 eV (PAW, Γ point, dipole correction) then relaxed it for up to 12 steps, towards 0.12 eV/Å. Atoms tagged 0 stayed where the potentials put them, and those tagged 2 moved as one body. The undoped stacks' and crystalline oxides' values were calculated beforehand in the DFT code, with the same PAW files. A threshold shift is the vacuum step of a blank, which is the same stack with a layer of HfO₂, less this stack's. The blank's layer has as many cations as this one. What HSE06 adds to the blank is taken from a blank with eight. No cell was tested for whether bonds still join the silica to the hafnia.", "check_against_measurements": "At this dose the method failed its check. With La, Al and Y, mean shifts from the blank were 0.37 V off, where predicting no shift gives 0.29, though the three came out in the measured order. From the stack with no layer, which wasn't the check's zero, they were 0.20 V off. The measured values were interpolated or scaled from other doses, and the other elements and quantities are unchecked at this one. No measured shift was compared for Sn. Measured with Ti alone, in other stacks: about +0.25 V for 1 nm of its oxide (Maeng et al., Applied Physics Letters 96, 082905, 2010).", "limits": "There is no silicon channel, gate metal or fixed charge, and the layer was put at the interface by hand. The potentials have no explicit long-range electrostatics. PET-MAD's energies favour large dipoles more than r²SCAN's do, so it probably exaggerates differences between layers. The slab's free faces can set its gap. The melt's height is fixed by an assumed volume for each oxide, which the added thickness mostly repeats.", "note": "This is one small glass. Its step scatters from glass to glass by 0.6 to 1.2 V, depending on the layer, so only the mean of many is a prediction. A state's shares are as the DFT code divides it among the atoms, and another division would give other shares.", "zero_of_the_shifts": "The blank only adds HfO₂ to HfO₂, which should shift nothing, yet its vacuum step lies 0.41 ± 0.05 V from that of the stack with no layer, for an unknown cause. So the zero of these shifts is unsure by about that much, and those from the blank were mostly more negative than the measured ones. This layer's mean shift is negative from the blank and positive from the stack with no layer, so the calculation doesn't show which way it moves a threshold.", "threshold_shift_of_all_cells_V": {"mean": -0.137, "standard_error": 0.065, "cells": 120, "mean_from_the_stack_with_no_layer": 0.294}, "r2SCAN": {"vacuum_step_hafnia_less_silica_eV": -1.028, "slab_gap_eV": 2.943, "highest_filled_state_shares": {"O": 0.95, "Si": 0.0, "Hf": 0.05, "Sn": 0.0, "Ti": 0.0}, "lowest_empty_state_shares": {"O": 0.23, "Si": 0.01, "Hf": 0.02, "Sn": 0.06, "Ti": 0.68}, "threshold_shift_V": 0.328, "largest_force_left_eV_per_angstrom": 0.082, "dopants": {"Sn": {"effective_coordination_number": 5.11, "oxygen_bond_angstrom": 2.034, "share_of_its_oxygens_on_Si": 0.36, "share_of_its_oxygens_on_Hf": 0.43}, "Ti": {"effective_coordination_number": 4.41, "oxygen_bond_angstrom": 1.884, "share_of_its_oxygens_on_Si": 0.44, "share_of_its_oxygens_on_Hf": 0.37}}, "Si_O_Si_bridges": 37, "oxygens_on_one_Si": 22, "O_O_bonds": 0}, "structure_from_the_learned_potentials": {"cell_angstrom": [10.5, 10.5, 31.0], "elements": "O O O O O O Si Si O Si Si O Si Si O O O Si O O O O O Si O Si O O O O O O Si O O Si Si Si O Si O O O O Si O O O Si O O Si Si Si O Si O O O Si O Si O O O Si O O O Si O O O Hf O Hf O O Hf O O O O O Hf Hf O O O O O O Hf O Hf O O O O Hf O O O O O O Hf Hf Hf Hf O O Hf O O O Hf Hf O O O Hf O O O Hf Hf Hf O Hf O O O Hf Hf O O Hf O O O O O Hf Sn O O O Sn O O O O O O O O O Sn O O O O O O Sn Ti Ti O Ti Ti O O Ti Sn Ti Sn O O O", "tags": "010010110101110000001111100001100101110110010101000011100010001111111111211221122212122212112112111122211112121122222122212122222121121112112111111111111111111111111111111111111111", "positions_angstrom": [[6.141, 8.973, 7.669], [0.806, 5.271, 11.261], [9.391, 1.949, 9.429], [10.166, 5.298, 6.623], [0.618, 7.676, 10.254], [6.963, 2.756, 8.782], [8.344, 3.234, 9.574], [7.472, 6.858, 18.585], [1.742, 6.793, 5.851], [4.22, 8.62, 10.846], [8.683, 5.002, 7.229], [8.938, 0.517, 11.502], [6.436, 4.202, 14.363], [5.465, 9.202, 13.502], [5.403, 3.307, 6.824], [3.148, 7.397, 8.028], [1.824, 9.548, 8.352], [3.17, 6.574, 6.623], [3.683, 3.306, 8.802], [4.172, 9.455, 9.419], [5.437, 8.86, 11.901], [3.006, 1.068, 13.641], [9.097, 6.366, 11.749], [3.836, 3.181, 10.427], [4.291, 7.044, 10.498], [0.199, 6.823, 6.374], [8.494, 9.266, 6.945], [4.538, 7.1, 5.895], [6.724, 8.22, 5.374], [4.532, 1.906, 11.171], [2.862, 0.208, 17.662], [7.877, 6.436, 7.008], [0.592, 8.653, 8.939], [2.33, 3.21, 10.97], [10.077, 9.801, 9.423], [9.041, 0.423, 9.889], [0.175, 6.732, 11.501], [8.24, 8.376, 14.569], [7.638, 0.006, 9.184], [7.83, 5.315, 11.727], [8.594, 2.114, 19.317], [3.407, 5.007, 6.875], [8.854, 4.558, 8.803], [9.692, 10.425, 18.189], [5.357, 8.448, 6.312], [7.124, 5.071, 13.169], [4.016, 9.436, 6.654], [3.257, 7.992, 17.6], [8.147, 7.855, 6.163], [7.968, 3.675, 6.544], [6.979, 1.038, 6.836], [7.304, 10.127, 7.657], [8.372, 0.914, 18.193], [5.253, 5.773, 10.267], [9.49, 1.304, 14.09], [4.506, 4.257, 7.791], [0.11, 7.644, 7.776], [5.345, 5.358, 8.704], [6.618, 8.476, 14.379], [3.329, 9.028, 8.103], [9.567, 7.525, 5.395], [6.842, 2.643, 7.172], [8.137, 3.816, 11.086], [7.643, 3.421, 15.117], [2.868, 8.99, 11.694], [9.48, 0.112, 12.952], [4.62, 4.488, 11.004], [5.653, 5.04, 15.51], [6.737, 6.077, 10.8], [1.528, 4.07, 12.056], [0.86, 7.52, 12.812], [0.57, 3.007, 12.796], [10.286, 3.506, 25.624], [3.161, 8.888, 19.463], [10.332, 7.669, 21.407], [10.285, 10.197, 24.099], [5.035, 9.078, 23.811], [8.584, 9.897, 20.378], [5.265, 6.21, 21.399], [5.034, 6.356, 23.612], [5.036, 3.827, 23.802], [6.783, 3.507, 25.621], [6.5, 5.859, 19.443], [8.535, 9.082, 23.806], [4.836, 1.188, 21.444], [6.785, 4.945, 24.092], [10.287, 6.313, 25.564], [10.283, 1.063, 25.576], [8.759, 4.643, 20.04], [1.534, 9.077, 23.807], [10.229, 5.215, 22.081], [3.248, 5.417, 21.863], [1.534, 7.604, 25.196], [1.492, 9.96, 20.061], [3.171, 3.778, 20.227], [8.536, 3.832, 23.81], [1.676, 2.638, 18.689], [5.119, 10.321, 16.467], [1.662, 9.233, 15.228], [8.606, 6.313, 21.423], [5.043, 1.106, 23.615], [8.535, 6.359, 23.609], [3.282, 8.753, 25.626], [6.514, 10.397, 21.876], [6.917, 7.61, 21.46], [0.484, 8.36, 17.78], [6.897, 3.783, 19.915], [1.535, 2.358, 25.2], [5.101, 1.1, 18.014], [5.034, 7.606, 25.199], [0.402, 5.426, 17.983], [6.914, 0.397, 18.673], [10.287, 4.943, 24.093], [3.286, 6.31, 25.568], [1.539, 6.354, 23.61], [10.283, 8.754, 25.623], [3.285, 10.191, 24.098], [10.264, 8.822, 19.724], [6.784, 6.313, 25.567], [6.785, 8.755, 25.624], [8.536, 1.112, 23.615], [1.5, 0.971, 21.537], [1.537, 3.825, 23.806], [7.957, 6.094, 17.264], [3.286, 3.504, 25.623], [3.286, 4.943, 24.093], [8.534, 7.609, 25.194], [5.036, 2.359, 25.197], [3.288, 1.062, 25.567], [8.657, 1.165, 21.401], [1.531, 1.105, 23.618], [6.984, 5.104, 21.983], [6.083, 3.243, 18.099], [6.785, 10.197, 24.1], [10.299, 3.6, 19.23], [10.293, 10.493, 22.076], [3.453, 5.152, 18.606], [8.535, 2.359, 25.201], [3.317, 10.391, 21.957], [6.826, 2.274, 21.265], [6.789, 1.064, 25.575], [10.441, 2.23, 20.937], [5.056, 4.298, 20.644], [1.355, 6.236, 21.47], [6.603, 9.194, 20.222], [8.15, 1.302, 16.646], [1.882, 2.93, 15.474], [0.647, 10.357, 12.946], [9.621, 5.924, 16.254], [2.976, 2.424, 21.724], [8.741, 6.878, 14.718], [1.013, 6.611, 15.881], [8.811, 7.26, 19.477], [1.313, 4.613, 20.269], [3.053, 5.401, 16.299], [0.669, 0.95, 16.119], [5.368, 3.128, 13.74], [4.368, 7.79, 20.564], [1.14, 1.616, 14.093], [3.914, 2.493, 16.931], [10.157, 4.409, 15.043], [9.011, 9.169, 15.807], [4.817, 10.197, 19.705], [4.272, 2.064, 19.649], [6.659, 8.242, 18.456], [3.494, 9.328, 16.106], [2.131, 1.872, 17.144], [1.994, 6.348, 17.763], [2.452, 4.787, 13.203], [0.047, 9.636, 16.579], [9.073, 2.593, 15.745], [5.685, 0.309, 13.505], [8.792, 9.207, 13.28], [4.616, 1.668, 13.005], [4.655, 4.382, 17.094], [1.922, 8.922, 13.239], [1.654, 4.875, 14.976], [3.974, 8.777, 14.148], [9.69, 3.265, 17.304], [1.824, 7.266, 19.678]]}, "structure_after_r2SCAN": {"cell_angstrom": [10.5, 10.5, 31.0], "elements": "O O O O O O Si Si O Si Si O Si Si O O O Si O O O O O Si O Si O O O O O O Si O O Si Si Si O Si O O O O Si O O O Si O O Si Si Si O Si O O O Si O Si O O O Si O O O Si O O O Hf O Hf O O Hf O O O O O Hf Hf O O O O O O Hf O Hf O O O O Hf O O O O O O Hf Hf Hf Hf O O Hf O O O Hf Hf O O O Hf O O O Hf Hf Hf O Hf O O O Hf Hf O O Hf O O O O O Hf Sn O O O Sn O O O O O O O O O Sn O O O O O O Sn Ti Ti O Ti Ti O O Ti Sn Ti Sn O O O", "tags": "010010110101110000001111100001100101110110010101000011100010001111111111211221122212122212112112111122211112121122222122212122222121121112112111111111111111111111111111111111111111", "positions_angstrom": [[6.141, 8.973, 7.669], [0.811, 5.195, 11.149], [9.391, 1.949, 9.429], [10.166, 5.298, 6.623], [0.62, 7.654, 10.233], [6.963, 2.756, 8.782], [8.343, 3.229, 9.57], [7.346, 6.686, 18.348], [1.742, 6.793, 5.851], [4.212, 8.59, 10.821], [8.683, 5.002, 7.229], [8.903, 0.52, 11.472], [6.393, 4.197, 14.275], [5.446, 9.15, 13.448], [5.403, 3.307, 6.824], [3.148, 7.397, 8.028], [1.824, 9.548, 8.352], [3.17, 6.574, 6.623], [3.683, 3.306, 8.802], [4.172, 9.455, 9.419], [5.442, 8.838, 11.845], [3.019, 1.028, 13.557], [9.105, 6.313, 11.682], [3.875, 3.136, 10.415], [4.267, 7.011, 10.489], [0.199, 6.823, 6.374], [8.494, 9.266, 6.945], [4.538, 7.1, 5.895], [6.724, 8.22, 5.374], [4.594, 1.852, 11.109], [2.832, 0.08, 17.524], [7.877, 6.436, 7.008], [0.592, 8.653, 8.939], [2.365, 3.113, 10.945], [10.077, 9.801, 9.423], [9.04, 0.424, 9.872], [0.182, 6.652, 11.433], [8.211, 8.31, 14.459], [7.638, 0.006, 9.184], [7.812, 5.308, 11.684], [8.44, 2.002, 19.116], [3.407, 5.007, 6.875], [8.854, 4.558, 8.803], [9.611, 10.387, 18.024], [5.357, 8.448, 6.312], [7.064, 5.103, 13.107], [4.016, 9.436, 6.654], [3.154, 7.862, 17.474], [8.147, 7.855, 6.163], [7.968, 3.675, 6.544], [6.979, 1.038, 6.836], [7.304, 10.127, 7.657], [8.261, 0.831, 17.955], [5.246, 5.756, 10.266], [9.494, 1.246, 14.004], [4.506, 4.257, 7.791], [0.11, 7.644, 7.776], [5.345, 5.358, 8.704], [6.591, 8.372, 14.288], [3.329, 9.028, 8.103], [9.567, 7.525, 5.395], [6.842, 2.643, 7.172], [8.107, 3.795, 11.078], [7.62, 3.42, 14.986], [2.846, 8.938, 11.642], [9.467, 0.044, 12.883], [4.639, 4.452, 10.997], [5.613, 5.01, 15.435], [6.739, 6.086, 10.752], [1.527, 4.005, 11.968], [0.852, 7.393, 12.768], [0.562, 2.941, 12.705], [10.141, 3.263, 25.375], [3.045, 8.759, 19.346], [10.21, 7.463, 21.193], [10.139, 9.954, 23.85], [4.889, 8.835, 23.562], [8.384, 9.699, 20.149], [5.128, 5.999, 21.168], [4.888, 6.113, 23.363], [4.89, 3.584, 23.553], [6.637, 3.264, 25.372], [6.353, 5.65, 19.145], [8.389, 8.839, 23.557], [4.716, 0.964, 21.217], [6.639, 4.702, 23.843], [10.142, 6.07, 25.315], [10.137, 0.82, 25.326], [8.643, 4.501, 19.793], [1.388, 8.834, 23.558], [10.094, 5.0, 21.838], [3.124, 5.205, 21.637], [1.388, 7.361, 24.946], [1.342, 9.808, 19.823], [3.055, 3.564, 20.043], [8.39, 3.589, 23.561], [1.605, 2.434, 18.593], [5.055, 10.193, 16.26], [1.623, 9.079, 15.103], [8.488, 6.12, 21.192], [4.897, 0.863, 23.366], [8.389, 6.116, 23.36], [3.136, 8.51, 25.377], [6.383, 10.166, 21.662], [6.791, 7.382, 21.241], [0.306, 8.233, 17.661], [6.802, 3.592, 19.734], [1.389, 2.115, 24.951], [5.041, 0.973, 17.806], [4.888, 7.363, 24.949], [0.328, 5.285, 17.818], [6.828, 0.249, 18.416], [10.141, 4.7, 23.843], [3.14, 6.067, 25.319], [1.394, 6.111, 23.361], [10.137, 8.511, 25.374], [3.139, 9.948, 23.848], [10.088, 8.697, 19.598], [6.638, 6.07, 25.318], [6.639, 8.512, 25.375], [8.39, 0.868, 23.366], [1.347, 0.786, 21.294], [1.391, 3.582, 23.557], [7.896, 5.947, 17.04], [3.14, 3.261, 25.374], [3.14, 4.7, 23.844], [8.388, 7.366, 24.945], [4.891, 2.116, 24.948], [3.142, 0.819, 25.318], [8.49, 0.948, 21.187], [1.385, 0.861, 23.368], [6.863, 4.877, 21.714], [6.012, 3.067, 17.894], [6.639, 9.954, 23.85], [10.196, 3.428, 19.063], [10.153, 10.236, 21.795], [3.358, 4.998, 18.468], [8.39, 2.116, 24.952], [3.168, 10.138, 21.67], [6.691, 2.056, 21.065], [6.644, 0.821, 25.326], [10.276, 2.034, 20.756], [4.941, 4.096, 20.41], [1.228, 6.029, 21.253], [6.44, 8.949, 20.007], [8.06, 1.24, 16.413], [1.781, 2.856, 15.375], [0.626, 10.276, 12.856], [9.611, 5.876, 16.124], [2.861, 2.198, 21.521], [8.786, 6.84, 14.579], [1.02, 6.527, 15.78], [8.657, 7.111, 19.271], [1.204, 4.418, 20.075], [3.026, 5.28, 16.17], [0.714, 0.785, 15.959], [5.343, 3.104, 13.662], [4.315, 7.637, 20.37], [1.148, 1.536, 13.978], [3.837, 2.391, 16.753], [10.113, 4.367, 14.91], [8.919, 9.127, 15.702], [4.744, 10.028, 19.486], [4.183, 1.878, 19.448], [6.512, 8.057, 18.216], [3.434, 9.184, 15.997], [2.079, 1.746, 17.01], [1.96, 6.186, 17.648], [2.442, 4.735, 13.108], [-0.034, 9.541, 16.481], [9.031, 2.528, 15.556], [5.702, 0.252, 13.472], [8.752, 9.152, 13.172], [4.643, 1.609, 12.945], [4.616, 4.274, 16.972], [1.884, 8.817, 13.172], [1.607, 4.793, 14.86], [3.951, 8.684, 14.047], [9.732, 3.059, 17.131], [1.778, 7.092, 19.52]]}, "run_times": ["melt and quench of 2 cells with the learned potential PET-MAD, 64 runs (180 atoms): 2,502 to 6,397 s each on 4 vCPUs (AMD EPYC, Intel Xeon).", "r²SCAN relaxation, 127 runs (180 atoms): 124 to 801 s each on 16 vCPUs (AMD EPYC, Intel Xeon).", "HSE06 single point, 4 runs (180 atoms): 538 to 1,555 s each on 16 vCPUs (AMD EPYC, Intel Xeon)."]}